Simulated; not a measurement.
{"formula": "K2NaRhF6", "space_group": "Fm-3m", "property": "effective masses", "method": {"name": "r²SCAN without spin–orbit coupling or phonons, as the bare bands' conductivity masses, averaged over each edge's carriers at 300 K", "program": "The DFT code and BoltzTraP2 26.3.1"}, "notes": ["The distance to the next band is the least at one k-point, among the states within 0.1 eV of the edge.", "Spin–orbit coupling splits a degenerate valence top, and in our tests on nine cubic crystals made the holes' density-of-states mass 1.8 times lighter.", "The remaining notes are on the crystal's structure and ground state.", "In our tests on compounds of Rh, Ir, Pd, Pt or Au with oxygen or a halogen, the gap in r²SCAN was typically 30 to 50% narrower than HSE06's, which may itself be too wide."], "caution": "Some of these results are doubtful; see the notes after them.", "structure": {"cell": {"a": 8.329}, "sites": [["K", "8c", 0.25, 0.25, 0.25], ["Na", "4a", 0, 0, 0], ["Rh", "4b", 0.5, 0.5, 0.5], ["F", "24e", 0.2626, 0, 0]], "relaxed_in": "r²SCAN", "starting_structure": "a measured one from the Crystallography Open Database"}, "values": {"electron_mass_mₑ": 2.5, "electron_density_of_states_mass_mₑ": 4.7, "effective_density_of_conduction_states_at_300_K_per_cm3": 2.6e+20, "conduction_bottom_at": "X", "distance_to_the_next_conduction_band_eV": 0.28, "hole_mass_mₑ": 9.7, "hole_density_of_states_mass_mₑ": 29, "effective_density_of_valence_states_at_300_K_per_cm3": 3.8e+21, "valence_top_at": "X", "distance_to_the_next_valence_band_eV": 0.0}, "ground_state": {"method": "r²SCAN", "program": "dft", "energy_above_hull_meV_per_atom": 0, "magnetic_order": "none"}, "notes_on_the_results": {"notes": ["Two bands meet at the valence top.", "The gap of these bands, 2.65 eV, is well under HSE06's with spin–orbit coupling, 4.45, but HSE06 can overstate the gaps of such compounds, so either may be the nearer."], "on_the_method": {"known_error": "We have no test on bands as narrow as its holes', whose masses depend strongly on the functional, and whose real carriers often hop as small polarons."}}, "run_times": {"this_property": ["r²SCAN single point with band energies, 4 runs (10 atoms, 4×4×4 k-mesh): from 3 s (bands at 1 k-point) to 8 s (bands at 20 k-points) on 4 vCPUs (AMD EPYC), summing to 22 s.", "r²SCAN single point with band energies, 2 runs (10 atoms, 4×4×4 k-mesh, bands at 320 k-points): 8 to 9 s each on 16 vCPUs (AMD EPYC).", "BoltzTraP2, band interpolation and Boltzmann transport (10 atoms, 5 bands, 120 irreducible k-points): 7 s on 4 vCPUs (Intel Xeon).", "Together these used 6.5 vCPU-minutes."]}}